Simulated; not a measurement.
{"formula": "Cu2Sb", "space_group": "P4/nmm", "property": "surface energy and work function", "of": {"face": "(1 0 1)", "termination": "Sb, with Cu at 1.00 Å beneath it as cut"}, "method": {"name": "r²SCAN on a slab", "program": "dft", "known_error": "In our r²SCAN tests, work functions were 0.2 eV too low on average and up to 0.7 (37 faces of 16 crystals), and five elements' mean surface energies within 21% of measurement; compounds' are untested."}, "notes": ["The surface stress is rough: in our test on one face of a metal, it went from 0.8 to 1.9 N/m with the mesh and the thickness.", "The cut isn't flat, but goes round some atoms.", "The cut breaks 27.6 Cu–Sb (2.64 to 2.83 Å) and 13.8 Cu–Cu (2.57 to 2.83 Å) bonds per nm², for the two new faces together.", "The slab is bare and stoichiometric. A learned potential (PET-OMat) chose its cut and starting positions, from which r²SCAN relaxed it. A reconstruction may have been missed, and no other thickness was tried.", "The values leave out spin–orbit coupling."], "structure": {"origin_choice": 2, "cell": {"a": 3.999, "c": 6.057}, "sites": [["Cu", "2a", 0.75, 0.25, 0], ["Cu", "2c", 0.25, 0.25, 0.2654], ["Sb", "2c", 0.25, 0.25, 0.7016]], "relaxed_in": "r²SCAN", "starting_structure": "a measured one from the Crystallography Open Database", "slab": {"atoms": 30, "thickness_A": 16.7, "surface_cell": {"a": 4.0, "b": 7.26, "gamma": 90.0}}}, "values": {"surface_energy_J_per_m2": 0.95, "work_function_eV": 4.75, "tensile_surface_stress_averaged_over_directions_N_per_m": 0.4, "outer_atoms_move_out_from_slab_middle_A": {"Sb": -0.14}}, "ground_state": {"method": "r²SCAN", "program": "dft", "energy_above_hull_meV_per_atom": 31, "magnetic_order": "none"}, "notes_on_the_results": {"notes": ["Another cut of this face gives 0.9 J/m²."]}, "run_times": {"this_property": ["The learned potential PET-OMat, first guess at the structure, which DFT may not use (6 atoms): 10 s on 4 vCPUs (AMD EPYC).", "The learned potential PET-OMat, screening and relaxations of candidate slabs, 3 runs (at most 112 atoms): from 40 s (1 face) to 5.4 min (12 faces) on 16 vCPUs, summing to 7.0 min.", "r²SCAN relaxation in a fixed cell (18 atoms, 100 k-points, cell with vacuum, 4 steps): 25 s on 4 vCPUs (Intel Xeon 6975P-C).", "r²SCAN relaxation in a fixed cell, 3 runs (cell with vacuum): from 57 s (24 atoms, 60 k-points, 4 steps) to 2.0 min (30 atoms, 50 k-points, 4 steps) on 16 vCPUs (Intel Xeon), summing to 3.9 min.", "r²SCAN single point, 4 runs: from 23 s (6 atoms, 2,156 k-points) to 88 s (6 atoms, 2,240 k-points) on 4 vCPUs (Intel Xeon), summing to 3.4 min.", "r²SCAN single point, 3 runs (cell with vacuum): from 34 s (24 atoms, 126 k-points) to 2.3 min (30 atoms, 112 k-points) on 16 vCPUs (Intel Xeon), summing to 4.1 min.", "Together these used 4.2 vCPU-hours.", "These runs were for 4 cuts of its faces together."]}}